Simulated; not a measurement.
{"series": "Responses to fields and strains: Al0.75Sc0.25N with 4 Ca on cation sites and 4 X on cation sites, in a cell of 48 formula units, stress-free", "what_changes": "the element X", "about": "These values are gathered from the members' own records, and the series may have further members that aren't given here. A pair of members is compared in the methods that have both. The methods disagree on it if two put it in opposite orders, each by more than any stated margin, and it's otherwise too close to tell if one is within that margin. Signs are counted likewise. A percentage is null where the mean size is within the margin. Agreement between methods doesn't show that they're right.", "quantities": [{"quantity": "the wurtzite phase's static permittivity along c", "methods_and_checks": ["DFT, for one domain at 0 K, from structures that the learned potential PET-MAD proposed. Each functional has its own relaxations. Against measurements, the static permittivity of stress-free cells in r²SCAN+rVV10 had errors of −35 to +15% (9 values) in AlN and its alloys."], "members": [{"member": "Ti", "r²SCAN+rVV10": 14.17, "r²SCAN": 14.21, "PBEsol": 15.34, "LDA": 15.14, "HSE06": 14.02}, {"member": "Zr", "r²SCAN+rVV10": 14.58, "r²SCAN": 14.55, "PBEsol": 15.92, "LDA": 15.85, "HSE06": 14.47}, {"member": "Hf", "r²SCAN+rVV10": 14.21, "r²SCAN": 14.18, "PBEsol": 15.48, "LDA": 15.39, "HSE06": 14.13}], "agreement": {"margin": 0.05, "all methods": {"on_each_member's_sign": {"agree": 3, "disagree": 0}, "on_each_pair's_order": {"agree": 2, "disagree": 0, "too_close_to_tell": 1}}, "r²SCAN against r²SCAN+rVV10": {"on_each_member's_sign": {"agree": 3, "disagree": 0}, "on_each_pair's_order": {"agree": 2, "disagree": 0, "too_close_to_tell": 1}, "mean_difference": -0.00667, "mean_absolute_difference_as_percent_of_the_mean_size": 0.2, "mean_absolute_difference_in_changes_between_members_as_percent_of_their_mean_size": 17.1}, "PBEsol against r²SCAN+rVV10": {"on_each_member's_sign": {"agree": 3, "disagree": 0}, "on_each_pair's_order": {"agree": 2, "disagree": 0, "too_close_to_tell": 1}, "mean_difference": 1.26, "mean_absolute_difference_as_percent_of_the_mean_size": 8.8, "mean_absolute_difference_in_changes_between_members_as_percent_of_their_mean_size": 41.5}, "LDA against r²SCAN+rVV10": {"on_each_member's_sign": {"agree": 3, "disagree": 0}, "on_each_pair's_order": {"agree": 2, "disagree": 0, "too_close_to_tell": 1}, "mean_difference": 1.14, "mean_absolute_difference_as_percent_of_the_mean_size": 8.0, "mean_absolute_difference_in_changes_between_members_as_percent_of_their_mean_size": 73.2}, "HSE06 against r²SCAN+rVV10": {"on_each_member's_sign": {"agree": 3, "disagree": 0}, "on_each_pair's_order": {"agree": 2, "disagree": 0, "too_close_to_tell": 1}, "mean_difference": -0.113, "mean_absolute_difference_as_percent_of_the_mean_size": 0.8, "mean_absolute_difference_in_changes_between_members_as_percent_of_their_mean_size": 17.1}}}, {"quantity": "the wurtzite phase's e33, in C/m²", "methods_and_checks": ["DFT, for one domain at 0 K, from structures that the learned potential PET-MAD proposed. Each functional has its own relaxations. Against measurements, the constants e of stress-free cells in r²SCAN+rVV10 had errors of −13 to +24% (14 values) in AlN and its alloys."], "members": [{"member": "Ti", "r²SCAN+rVV10": 2.38, "r²SCAN": 2.29, "PBEsol": 2.58, "LDA": 2.74, "HSE06": 2.36}, {"member": "Zr", "r²SCAN+rVV10": 2.63, "r²SCAN": 2.53, "PBEsol": 2.88, "LDA": 3.08, "HSE06": 2.65}, {"member": "Hf", "r²SCAN+rVV10": 2.62, "r²SCAN": 2.52, "PBEsol": 2.85, "LDA": 3.04, "HSE06": 2.64}], "agreement": {"margin": 0.015, "all methods": {"on_each_member's_sign": {"agree": 3, "disagree": 0}, "on_each_pair's_order": {"agree": 2, "disagree": 0, "too_close_to_tell": 1}}, "r²SCAN against r²SCAN+rVV10": {"on_each_member's_sign": {"agree": 3, "disagree": 0}, "on_each_pair's_order": {"agree": 2, "disagree": 0, "too_close_to_tell": 1}, "mean_difference": -0.0967, "mean_absolute_difference_as_percent_of_the_mean_size": 3.8, "mean_absolute_difference_in_changes_between_members_as_percent_of_their_mean_size": 4.0}, "PBEsol against r²SCAN+rVV10": {"on_each_member's_sign": {"agree": 3, "disagree": 0}, "on_each_pair's_order": {"agree": 2, "disagree": 0, "too_close_to_tell": 1}, "mean_difference": 0.227, "mean_absolute_difference_as_percent_of_the_mean_size": 8.9, "mean_absolute_difference_in_changes_between_members_as_percent_of_their_mean_size": 20.0}, "LDA against r²SCAN+rVV10": {"on_each_member's_sign": {"agree": 3, "disagree": 0}, "on_each_pair's_order": {"agree": 2, "disagree": 0, "too_close_to_tell": 1}, "mean_difference": 0.41, "mean_absolute_difference_as_percent_of_the_mean_size": 16.1, "mean_absolute_difference_in_changes_between_members_as_percent_of_their_mean_size": 36.0}, "HSE06 against r²SCAN+rVV10": {"on_each_member's_sign": {"agree": 3, "disagree": 0}, "on_each_pair's_order": {"agree": 2, "disagree": 0, "too_close_to_tell": 1}, "mean_difference": 0.00667, "mean_absolute_difference_as_percent_of_the_mean_size": 0.8, "mean_absolute_difference_in_changes_between_members_as_percent_of_their_mean_size": 16.0}}}, {"quantity": "the wurtzite phase's d33 with its plane clamped, in pm/V", "methods_and_checks": ["DFT, for one domain at 0 K, from structures that the learned potential PET-MAD proposed. Each functional has its own relaxations. Against measurements, the constants d of stress-free cells in r²SCAN+rVV10 had errors of −22 to +28% (9 values) in AlN and its alloys."], "members": [{"member": "Ti", "r²SCAN+rVV10": 11.66, "r²SCAN": 11.2, "PBEsol": 14.45, "LDA": 15.01, "HSE06": 11.67}, {"member": "Zr", "r²SCAN+rVV10": 13.85, "r²SCAN": 13.2, "PBEsol": 17.52, "LDA": 18.51, "HSE06": 14.13}, {"member": "Hf", "r²SCAN+rVV10": 13.74, "r²SCAN": 13.07, "PBEsol": 17.24, "LDA": 18.16, "HSE06": 14.04}], "agreement": {"margin": 0.05, "all methods": {"on_each_member's_sign": {"agree": 3, "disagree": 0}, "on_each_pair's_order": {"agree": 3, "disagree": 0}}, "r²SCAN against r²SCAN+rVV10": {"on_each_member's_sign": {"agree": 3, "disagree": 0}, "on_each_pair's_order": {"agree": 3, "disagree": 0}, "mean_difference": -0.593, "mean_absolute_difference_as_percent_of_the_mean_size": 4.5, "mean_absolute_difference_in_changes_between_members_as_percent_of_their_mean_size": 9.6}, "PBEsol against r²SCAN+rVV10": {"on_each_member's_sign": {"agree": 3, "disagree": 0}, "on_each_pair's_order": {"agree": 3, "disagree": 0}, "mean_difference": 3.32, "mean_absolute_difference_as_percent_of_the_mean_size": 25.4, "mean_absolute_difference_in_changes_between_members_as_percent_of_their_mean_size": 40.2}, "LDA against r²SCAN+rVV10": {"on_each_member's_sign": {"agree": 3, "disagree": 0}, "on_each_pair's_order": {"agree": 3, "disagree": 0}, "mean_difference": 4.14, "mean_absolute_difference_as_percent_of_the_mean_size": 31.7, "mean_absolute_difference_in_changes_between_members_as_percent_of_their_mean_size": 59.8}, "HSE06 against r²SCAN+rVV10": {"on_each_member's_sign": {"agree": 3, "disagree": 0}, "on_each_pair's_order": {"agree": 3, "disagree": 0}, "mean_difference": 0.197, "mean_absolute_difference_as_percent_of_the_mean_size": 1.5, "mean_absolute_difference_in_changes_between_members_as_percent_of_their_mean_size": 13.2}}}, {"quantity": "the wurtzite phase's thickness coupling kt², in %", "methods_and_checks": ["DFT, for one domain at 0 K, from structures that the learned potential PET-MAD proposed. Each functional has its own relaxations. Against measurements, the coupling of stress-free cells in r²SCAN+rVV10 had errors of −4 to +94% (7 values) in AlN and its alloys."], "members": [{"member": "Ti", "r²SCAN+rVV10": 18.1, "r²SCAN": 16.9, "PBEsol": 21.5, "LDA": 23.4, "HSE06": 18.2}, {"member": "Zr", "r²SCAN+rVV10": 22.0, "r²SCAN": 20.6, "PBEsol": 26.4, "LDA": 28.9, "HSE06": 22.6}, {"member": "Hf", "r²SCAN+rVV10": 22.3, "r²SCAN": 20.8, "PBEsol": 26.4, "LDA": 28.9, "HSE06": 22.8}], "agreement": {"margin": 0.15, "all methods": {"on_each_member's_sign": {"agree": 3, "disagree": 0}, "on_each_pair's_order": {"agree": 2, "disagree": 0, "too_close_to_tell": 1}}, "r²SCAN against r²SCAN+rVV10": {"on_each_member's_sign": {"agree": 3, "disagree": 0}, "on_each_pair's_order": {"agree": 3, "disagree": 0}, "mean_difference": -1.37, "mean_absolute_difference_as_percent_of_the_mean_size": 6.6, "mean_absolute_difference_in_changes_between_members_as_percent_of_their_mean_size": 7.1}, "PBEsol against r²SCAN+rVV10": {"on_each_member's_sign": {"agree": 3, "disagree": 0}, "on_each_pair's_order": {"agree": 2, "disagree": 0, "too_close_to_tell": 1}, "mean_difference": 3.97, "mean_absolute_difference_as_percent_of_the_mean_size": 19.1, "mean_absolute_difference_in_changes_between_members_as_percent_of_their_mean_size": 23.8}, "LDA against r²SCAN+rVV10": {"on_each_member's_sign": {"agree": 3, "disagree": 0}, "on_each_pair's_order": {"agree": 2, "disagree": 0, "too_close_to_tell": 1}, "mean_difference": 6.27, "mean_absolute_difference_as_percent_of_the_mean_size": 30.1, "mean_absolute_difference_in_changes_between_members_as_percent_of_their_mean_size": 38.1}, "HSE06 against r²SCAN+rVV10": {"on_each_member's_sign": {"agree": 3, "disagree": 0}, "on_each_pair's_order": {"agree": 3, "disagree": 0}, "mean_difference": 0.4, "mean_absolute_difference_as_percent_of_the_mean_size": 1.9, "mean_absolute_difference_in_changes_between_members_as_percent_of_their_mean_size": 11.9}}}, {"quantity": "the wurtzite phase's C33, in GPa", "methods_and_checks": ["DFT, for one domain at 0 K, from structures that the learned potential PET-MAD proposed. Each functional has its own relaxations. Against measurements, the stiffness of stress-free cells in r²SCAN+rVV10 had errors of −16 to +14% (19 values) in AlN and its alloys."], "members": [{"member": "Ti", "r²SCAN+rVV10": 204.0, "r²SCAN": 205.0, "PBEsol": 179.0, "LDA": 182.0, "HSE06": 202.0}, {"member": "Zr", "r²SCAN+rVV10": 190.0, "r²SCAN": 192.0, "PBEsol": 164.0, "LDA": 166.0, "HSE06": 188.0}, {"member": "Hf", "r²SCAN+rVV10": 191.0, "r²SCAN": 193.0, "PBEsol": 165.0, "LDA": 168.0, "HSE06": 188.0}], "agreement": {"margin": 1.5, "all methods": {"on_each_member's_sign": {"agree": 3, "disagree": 0}, "on_each_pair's_order": {"agree": 2, "disagree": 0, "too_close_to_tell": 1}}, "r²SCAN against r²SCAN+rVV10": {"on_each_member's_sign": {"agree": 3, "disagree": 0}, "on_each_pair's_order": {"agree": 2, "disagree": 0, "too_close_to_tell": 1}, "mean_difference": 1.67, "mean_absolute_difference_as_percent_of_the_mean_size": 0.9, "mean_absolute_difference_in_changes_between_members_as_percent_of_their_mean_size": 7.1}, "PBEsol against r²SCAN+rVV10": {"on_each_member's_sign": {"agree": 3, "disagree": 0}, "on_each_pair's_order": {"agree": 2, "disagree": 0, "too_close_to_tell": 1}, "mean_difference": -25.7, "mean_absolute_difference_as_percent_of_the_mean_size": 13.2, "mean_absolute_difference_in_changes_between_members_as_percent_of_their_mean_size": 7.1}, "LDA against r²SCAN+rVV10": {"on_each_member's_sign": {"agree": 3, "disagree": 0}, "on_each_pair's_order": {"agree": 2, "disagree": 0, "too_close_to_tell": 1}, "mean_difference": -23.0, "mean_absolute_difference_as_percent_of_the_mean_size": 11.8, "mean_absolute_difference_in_changes_between_members_as_percent_of_their_mean_size": 14.3}, "HSE06 against r²SCAN+rVV10": {"on_each_member's_sign": {"agree": 3, "disagree": 0}, "on_each_pair's_order": {"agree": 2, "disagree": 0, "too_close_to_tell": 1}, "mean_difference": -2.33, "mean_absolute_difference_as_percent_of_the_mean_size": 1.2, "mean_absolute_difference_in_changes_between_members_as_percent_of_their_mean_size": 7.1}}}]}